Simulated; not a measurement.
{"formula": "Au6Ga2Ge", "space_group": "C2/m", "property": "optical response and colour of a metal", "method": {"name": "r²SCAN", "program": "dft", "known_error": "In our tests on 21 metals, its reflectance near 633 nm missed the measured one by 4 percentage points in the median, but by 19 to 28 in copper, TiN and AuAl₂, and in an earlier test by 38 in VN."}, "notes": ["The spectrum is that of independent particles, without local fields or spin–orbit coupling. The free electrons' damping isn't calculated, but taken as 0.1 eV. The transitions between bands are smeared by 0.1 eV, and their lifetimes, which would smooth peaks and dips, are left out.", "A reflectance is a flat surface's at normal incidence, and the colour is that of its mirror reflection in daylight. They and ε are means over polarisations. The film is free-standing and has that mean ε, and the sunlight is AM1.5G. The sphere is far smaller than the wavelength, and a value for a range is a mean over photon energy.", "r²SCAN puts the filled d bands of Au too high, so any transitions from them begin too low, in a true metal by some tenths of an eV.", "The lowest plasmon is taken as the first energy at which ε₁ rises through zero with an ε₂ under 2, or under 5 if that zero is sharp. The strongest peak of energy loss can lie far higher. Over 8 eV ε₁ often grazes zero, so the plasmon can be many eV wide, and another zero could have counted. Its energy hasn't been tested against measurement."], "caution": "The crystal's structure or ground state is in some doubt; see the notes after the results.", "values": {"unscreened_plasma_energy_of_free_electrons_eV": 6.36, "least_unscreened_plasma_energy_over_polarisations_eV": 5.7, "polarisation_of_plasmon_and_onset": "in the direction in which the crystal conducts best", "lowest_plasmon_eV": 11.38, "interband_onset_eV": null, "reflectance_percent": {"450 nm": 70, "550 nm": 74, "633 nm": 76, "650 nm": 76}, "permittivity_at_633_nm": {"ε1": -20, "ε2": 20}, "interband_ε2": {"0.5 eV": 103, "0.75 eV": 72, "1 eV": 52, "1.25 eV": 41, "1.5 eV": 32, "2 eV": 18, "3 eV": 7.8, "5 eV": 5.2}, "plasmonic_quality_−ε1/ε2_at_633_nm": 1.0, "colour_CIELAB": {"L*": 89, "a*": 0, "b*": 4, "C*": 4}, "sunlight_absorbed_by_an_opaque_piece_percent": 24, "daylight_through_a_10_nm_film_percent": 22, "width_of_hyperbolic_range_eV": 0.0, "absorption_of_a_small_sphere_in_water_um2_per_um3": {"400 to 700 nm": 15, "700 to 1350 nm": 2.6}, "mean_interband_ε2_from_800_to_2500_nm": 57}, "structure": {"cell": {"a": 12.096, "b": 4.56, "c": 7.621, "beta": 128.59}, "sites": [["Au", "4i", 0.1704, 0, 0.8471], ["Au", "4i", 0.2942, 0, 0.3376], ["Au", "4i", 0.4843, 0, 0.1772], ["Ga", "4i", 0.1258, 0, 0.4566], ["Ge", "2a", 0, 0, 0]], "relaxed_in": "r²SCAN", "starting_structure": "a calculated one from the Alexandria database"}, "ground_state": {"method": "r²SCAN", "program": "dft", "energy_above_hull_meV_per_atom": 90, "magnetic_order": "none"}, "notes_on_the_results": {"notes": ["The free electrons' plasma energy is 6.36 eV (7.4 along b, 5.9 at 23° from c and 5.7 at 62° from a). The plasmon is given for light polarised in the direction in which the crystal conducts best. With the transitions between bands, the lowest plasmon lies at 11.38 eV, where that polarisation's ε₁ rises through zero and ε₂, with the free electrons' part, is 2.0.", "For light polarised in the direction in which the crystal conducts best, the ε₂ of the transitions between bands is already over 1 at 0.3 eV, the lowest energy that is looked at, so no onset is given. A clear window, in which it stays under 1 just above the plasmon, is looked for only where the plasmon lies under 5 eV.", "At 633 nm, depending on the polarisation, the reflectance runs from 72 to 79%, a contrast of 6 points by the unrounded values.", "The absorption of a small sphere of it in water has no strong, clear peak between 0.5 and 5 eV, but rises to 94 μm² per μm³ by 5 eV. The sphere's plasmon needs ε₁ near −3.5 and a small ε₂.", "The remaining notes are on the crystal's structure and ground state.", "Started from a learned potential's guess instead, DFT relaxes the crystal into another form, with space group C2/m and 18.10 Å³ per atom, which is 14 meV per atom lower, and which the energy above the hull doesn't count."]}, "run_times": {"this_property": ["r²SCAN single point with independent-particle optics (9 atoms, 360 k-points, 128 bands, k·p interpolation between the k-points): 2.5 min on 4 vCPUs (Intel Xeon)."]}}